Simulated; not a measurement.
{"formula": "LaTe", "space_group": "P6_3/mmc", "property": "optical response and colour of a metal", "method": {"name": "r²SCAN+rVV10", "program": "dft", "known_error": "In our tests on 21 metals, its reflectance near 633 nm missed the measured one by 4 percentage points in the median, but by 19 to 28 in copper, TiN and AuAl₂, and in an earlier test by 38 in VN."}, "notes": ["The spectrum is that of independent particles, without local fields or spin–orbit coupling. The free electrons' damping isn't calculated, but taken as 0.1 eV. The transitions between bands are smeared by 0.1 eV, and their lifetimes, which would smooth peaks and dips, are left out.", "A reflectance is a flat surface's at normal incidence, and the colour is that of its mirror reflection in daylight. They and ε are means over polarisations. The film is free-standing and has that mean ε, and the sunlight is AM1.5G. The sphere is far smaller than the wavelength, and a value for a range is a mean over photon energy. The dip is the lowest clear local minimum from 390 to 750 nm, and its place is only rough.", "These are the figures of the magnetic order that is given, and can change much with that order. The plasma energy and colour can be far off if the moments are false. r²SCAN+rVV10 misplaces the f levels of La, so the transitions from or to them are unreliable."], "caution": "Some of these results are doubtful; see the notes after them.", "structure": {"cell": {"a": 4.398, "c": 8.098}, "sites": [["La", "2c", "1/3", "2/3", 0.25], ["Te", "2a", 0, 0, 0]], "relaxed_in": "r²SCAN+rVV10", "starting_structure": "a calculated one from the Alexandria database"}, "values": {"unscreened_plasma_energy_of_free_electrons_eV": null, "polarisation_of_plasmon_and_onset": "none, as they are those of the mean ε", "lowest_plasmon_eV": null, "interband_onset_eV": null, "reflectance_percent": {"450 nm": 27, "550 nm": 19, "633 nm": 23, "650 nm": 26}, "permittivity_at_633_nm": {"ε1": 1.6, "ε2": 4.2}, "dip_in_reflectance": {"wavelength_nm": 550, "reflectance_percent": 19}, "interband_ε2": {"0.5 eV": 10, "0.75 eV": 43, "1 eV": 18, "1.25 eV": 15, "1.5 eV": 13, "2 eV": 4.0, "3 eV": 4.9, "5 eV": 8.8}, "colour_CIELAB": {"L*": 52, "a*": 7, "b*": -10, "C*": 12}, "sunlight_absorbed_by_an_opaque_piece_percent": 62, "daylight_through_a_10_nm_film_percent": 68, "width_of_hyperbolic_range_eV": 0.0, "absorption_of_a_small_sphere_in_water_um2_per_um3": {"400 to 700 nm": 13, "700 to 1350 nm": 11}, "mean_interband_ε2_from_800_to_2500_nm": 21}, "ground_state": {"method": "r²SCAN+rVV10", "program": "dft", "energy_above_hull_meV_per_atom": 44, "magnetic_order": "antiferromagnetic"}, "notes_on_the_results": {"notes": ["In this method it is a semimetal, whose few free carriers depend on how the Fermi level is smeared. Their plasma energy comes out about 1.4 eV (1.3 across c and 1.6 along c), which is too rough to count as a value, and the plasmon gets none either.", "Up to 8 eV, the mean ε₂ of the transitions between bands has local peaks of 42 at 0.8 eV and 12 at 4.4 eV. It is already over 1 at 0.3 eV, the lowest energy that is looked at, so no onset is given.", "At 633 nm, by axis, ε is 0.86 + 5.4i across c and 3.1 + 2.0i along c. Depending on the polarisation, it reflects 29% across c and 12% along c, a contrast of 17 points.", "Between 0.5 and 5 eV, a small sphere of it in water absorbs with its most prominent peak at 1.87 eV, where its cross-section for each volume is 21 μm² per μm³ and ε is −0.57 + 6.6i for the polarisation that absorbs most. By 5 eV that cross-section has risen further, to 41. The sphere's plasmon needs ε₁ near −3.5 and a small ε₂.", "From 0.74 eV to 1.59 eV, ε₁ is negative for one polarisation and positive for another, and that is the widest of several such stretches. But to count as hyperbolic it has to be larger in size than ε₂ in both, and no such range is 0.05 eV wide. Within that stretch it comes nearest at 0.86 eV, where ε is 14 + 19i across c and −33 + 44i along c.", "The remaining notes are on the crystal's structure and ground state.", "The crystal lies 44 meV per atom above another structure of this formula, a measured one (COD 4344351) in space group Fm-3m.", "Only some starts reach its moments, and DFT often gives such a metal moments that the real one lacks, so this one's may not be real."]}, "run_times": {"this_property": ["r²SCAN+rVV10 single point with independent-particle optics (4 atoms, 2,025 k-points, 89 bands, k·p interpolation between the k-points, spin-polarised): 93 s on 16 vCPUs (Intel Xeon)."]}}